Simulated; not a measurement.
{"formula": "SnWO4", "space_group": "Pnna", "property": "Seebeck coefficient against doping and temperature", "of": {"carriers": "holes"}, "method": {"name": "Boltzmann equation at a constant relaxation time, on r²SCAN's bands with spin–orbit coupling", "program": "The DFT code and BoltzTraP2 26.3.1", "known_error": "In our only tests with gaps over 1 eV in r²SCAN, on three oxides and TiCoSb, whose gaps reach 2.2 eV, it fell short of all 14 measured coefficients, typically by a third. Our checks add no k-points between the lines that a note describes, so a value can occasionally be off by several times what they show, above all where many bands cross near an edge, as in a supercell."}, "notes": ["Each mass is that of one parabolic band with as many holes and the same conductivity or Seebeck coefficient.", "The values without an axis are for grains of all orientations side by side.", "While one sign of carrier conducts, the coefficient depends on how the relaxation time changes with energy, and not on its length. The second set of values has scattering in proportion to the density of states, which in doped crystals missed measurements by more, nearly always falling short, and sometimes had the wrong sign.", "Doping only moves the Fermi level in the static crystal's bands, which is crude at 10²¹ per cm³. Phonon drag and polarons are left out, and whether the crystal can be so doped or so heated isn't calculated.", "The remaining notes are on the crystal's structure and ground state.", "The gap in r²SCAN is typically 20 to 30% too narrow, by our tests."], "caution": "Some of these results are doubtful; see the notes after them.", "structure": {"cell": {"a": 5.629, "b": 11.713, "c": 5.018}, "sites": [["Sn", "4c", 0.25, 0, 0.2132], ["W", "4d", 0.6616, 0.25, 0.25], ["O", "8e", 0.0965, 0.1049, 0.8988], ["O", "8e", 0.1311, 0.7036, 0.999]], "relaxed_in": "r²SCAN", "starting_structure": "a measured one from the Crystallography Open Database"}, "values": {"net_doping_per_cm3": [1e+18, 1e+19, 1e+20, 1e+21], "seebeck_coefficient_microvolt_per_K": {"300 K": [710, 512, 315, 128], "600 K": [778, 580, 382, 186], "900 K": [789, 609, 411, 211]}, "seebeck_coefficient_with_scattering_by_density_of_states_microvolt_per_K": {"300 K": [684, 486, 292, 125], "600 K": [770, 572, 374, 182], "900 K": [758, 606, 408, 211]}, "seebeck_coefficient_by_axis_microvolt_per_K": {"a": {"300 K": [728, 529, 332, 140], "600 K": [786, 587, 389, 189], "900 K": [781, 611, 413, 211]}, "b": {"300 K": [718, 520, 321, 122], "600 K": [776, 578, 380, 183], "900 K": [806, 609, 410, 212]}, "c": {"300 K": [689, 491, 295, 118], "600 K": [770, 572, 374, 183], "900 K": [789, 607, 409, 211]}}, "conductivity_over_relaxation_time_1e18_per_ohm_m_s": {"300 K": [0.01, 0.1, 0.99, 9.4], "600 K": [0.0094, 0.094, 0.94, 9.2], "900 K": [0.0092, 0.09, 0.9, 8.9]}, "conductivity_over_relaxation_time_by_axis_1e18_per_ohm_m_s": {"a": {"300 K": [0.012, 0.12, 1.2, 12], "600 K": [0.012, 0.12, 1.2, 12], "900 K": [0.012, 0.12, 1.2, 12]}, "b": {"300 K": [0.0066, 0.067, 0.67, 6.6], "600 K": [0.0063, 0.063, 0.63, 6.2], "900 K": [0.0061, 0.06, 0.6, 5.9]}, "c": {"300 K": [0.012, 0.12, 1.1, 9.5], "600 K": [0.0098, 0.098, 0.97, 9.2], "900 K": [0.0093, 0.091, 0.91, 8.9]}}, "undoped_seebeck_coefficient_microvolt_per_K": {"900 K": -249}, "undoped_seebeck_coefficient_with_scattering_by_density_of_states_microvolt_per_K": {"900 K": -598}, "undoped_seebeck_coefficient_by_axis_microvolt_per_K": {"a": {"900 K": -438}, "b": {"900 K": 962}, "c": {"900 K": -201}}, "undoped_conductivity_over_relaxation_time_1e18_per_ohm_m_s": {"900 K": 0.0018}, "undoped_conductivity_over_relaxation_time_by_axis_1e18_per_ohm_m_s": {"a": {"900 K": 0.0033}, "b": {"900 K": 0.00045}, "c": {"900 K": 0.0017}}, "undoped_carriers_of_each_sign_per_cm3": {"900 K": 7.1e+16}, "fermi_level_below_the_valence_band_top_eV": {"300 K": [-0.15, -0.09, -0.03, 0.05], "600 K": [-0.35, -0.23, -0.11, 0.03], "900 K": [-0.57, -0.39, -0.21, -0.01]}, "conductivity_mass_in_electron_masses": {"300 K": [2.8, 2.8, 2.8, 3.0], "600 K": [3.0, 3.0, 3.0, 3.0], "900 K": [3.1, 3.1, 3.1, 3.2]}, "seebeck_mass_in_electron_masses": {"300 K": [5.4, 5.4, 5.3, 4.9], "600 K": [4.5, 4.5, 4.5, 4.2], "900 K": [3.8, 3.8, 3.8, 3.5]}, "highest_power_factor_over_relaxation_time_1e10_W_per_m_K2_s": {"300 K": 16, "600 K": 32, "900 K": 40}, "doping_at_that_power_factor_per_cm3": {"300 K": 7e+20, "600 K": 1e+21, "900 K": 1e+21}, "seebeck_coefficient_at_that_power_factor_microvolt_per_K": {"300 K": 161, "600 K": 186, "900 K": 211}, "gap_of_these_bands_eV": 1.47}, "ground_state": {"method": "r²SCAN", "program": "dft", "energy_above_hull_meV_per_atom": 2, "magnetic_order": "none"}, "notes_on_the_results": {"notes": ["The undoped crystal's own electrons and holes change the coefficient by 10 μV/K or more up to 10¹⁸ per cm³ at 900 K, and the second set's often at heavier doping and lower temperature too. Those values hang on the gap, and on giving electrons and holes the same relaxation time. r²SCAN usually makes a gap too narrow. HSE06 gives these bands a gap of 2.05 eV.", "The bands have a gap of 1.47 eV, against a gap of 1.54 eV without spin–orbit coupling.", "Within 0.3 eV of their top, the valence bands have maxima at a point near k = (0, 0, 0.25) (2 valleys) and at the zone-boundary point k = (0, 0.5, 0) (one valley, 0.03 eV lower). Here k is in the reciprocal axes of the conventional cell. Valleys with a barrier of under 15 meV between them count as one. Where two bands cross, the interpolation can make the crossing look like a valley.", "The sums count the calculated bands' states within 1.2 eV of the band edges, with BoltzTraP2's limit on the Fermi function's argument (fd._FD_XMAX) set to 60. For the second set, our script finds the mean squared velocity at each energy in bins of 0.005 meV, on up to eight randomly shifted k-meshes.", "BoltzTraP2 interpolated the bands from 747 k-points that symmetry leaves distinct, and misses further points near the edges by about 1 meV. The crystal's lattice planes lie up to 11.7 Å apart, so each k-point near a band edge was put on a line of 16 across the zone, at right angles to those planes. As a check, the sums were repeated with lines of half as many, and with a Fourier series that is smoother from one line to the next, each time with other random shifts. That changes the given tables of Seebeck coefficients and conductivities by 5% or less, with a coefficient's size taken as at least 86 μV/K and at most 500.", "The undoped values hang on the gap, and the coefficient above all on the assumption that electrons and holes have the same relaxation time. At 900 K they hold only for a perfect crystal, since a real one's defects can outnumber so few carriers. At 300 and 600 K so few carriers cross the gap that they aren't given.", "The highest power factor is sought among the dopings of 10¹⁷ to 10²¹ per cm³ that give the coefficient the carriers' own sign, and leave the Fermi level within 0.5 eV of the gap. At 600 and 900 K it is still rising at one of those limits."]}, "run_times": {"this_property": ["r²SCAN+SOC single point with band energies, 6 runs (24 atoms, 24 k-points): from 27 s (bands at 33 k-points) to 4.4 min (bands at 178 k-points) on 16 vCPUs, summing to 13 min.", "BoltzTraP2, band interpolation and Boltzmann transport, 3 runs (24 atoms, 10 bands): from 11 s (405 irreducible k-points) to 18 s (747 irreducible k-points) on 4 vCPUs (Intel Xeon), summing to 45 s.", "BoltzTraP2, band interpolation and search for valleys (24 atoms, 10 bands, 220 irreducible k-points): 2 s on 4 vCPUs (AMD EPYC).", "Together these used 3.5 vCPU-hours."]}}